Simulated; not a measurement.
{"formula": "La2InGaSe5", "space_group": "Cmc2_1", "property": "Bader charges", "method": {"name": "r²SCAN+rVV10, with Bader's analysis of the density", "program": "our DFT code", "known_error": "In our tests on over 100 crystals, our DFT code's and VASP's mean charges of an element differed by 0.01 e in the median, and by about 0.3 e at most, in perchlorates, where our DFT code's match a calculation with all the electrons."}, "notes": ["Sites are numbered by element in the order of the structure's list, and are given only where an element's atoms differ by 0.05 e or more.", "A Bader charge is not an oxidation state: in a salt it's usually smaller, and in an alloy it also counts how the atoms share the space.", "Our own script averages the atoms' charges, and gives any maximum of the density on a bond between two like atoms of a non-metal or metalloid to those atoms."], "caution": "The crystal's structure or ground state is in some doubt; see the notes after the results.", "values": {"mean_charges_e": {"La": 1.82, "In": 0.62, "Ga": 1.04, "Se": -1.06}, "charges_of_unlike_sites_e": {"Se1": -0.89, "Se2": -1.12, "Se3": -0.97, "Se4": -1.23, "Se5": -1.09}, "mean_basin_volumes_Å3": {"La": 22.4, "In": 29.3, "Ga": 14.4, "Se": 32.9}}, "structure": {"cell": {"a": 4.035, "b": 21.057, "c": 11.903}, "sites": [["La", "4a", 0, 0.0896, 0], ["La", "4a", 0, 0.1198, 0.3717], ["In", "4a", 0, 0.2229, 0.6643], ["Ga", "4a", 0, 0.4365, 0.2388], ["Se", "4a", 0, 0.048, 0.6239], ["Se", "4a", 0, 0.3, 0.9764], ["Se", "4a", 0, 0.3425, 0.3497], ["Se", "4a", 0, 0.3756, 0.6737], ["Se", "4a", 0, 0.4919, 0.8998]], "relaxed_in": "r²SCAN+rVV10", "starting_structure": "a calculated one from the Alexandria database"}, "ground_state": {"method": "r²SCAN+rVV10", "program": "our DFT code", "energy_above_hull_meV_per_atom": 115, "magnetic_order": "none"}, "notes_on_the_results": {"notes": ["The remaining notes are on the crystal's structure and ground state.", "At its size, the gap in r²SCAN+rVV10 is typically 20 to 40% too narrow, by our tests, and can be under half the real one."]}, "run_times": {"this_property": ["Our DFT code, r²SCAN+rVV10 single point with Bader charges (18 atoms, 80 k-points): 35 s on 16 vCPUs (AMD EPYC)."]}}